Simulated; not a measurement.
{"material": "amorphous Ti₀.₇Hf₀.₃O₂ on Si", "family": "amorphous insulators on silicon, germanium and other cubic channels", "design": {"channel": "Si", "host": "Ti", "guest": "Hf", "share": 0.3, "nitrogen": 0}, "what": "one periodic stack of amorphous Ti₀.₇Hf₀.₃O₂ and Si(001), with two interfaces", "formula": "Hf11Ti26O90Si88", "method": "A stack is periodic, with two abrupt interfaces on Si(001), and has no native oxide, interlayer, hydrogen or fixed charge. The insulator has just enough extra anions to take the electrons of the faces' cut bonds. The insulator was melted and quenched between the faces by the learned potential PET-MAD, with every mass set to 25 u, under restraints that keep the channel whole, its back bonds free of anions, the anions apart and the film unpolarised. Then r²SCAN relaxed it for up to about eight steps at one k-point, with the channel's inner planes held, and lined up the two sides by the potentials at their atoms. The insulator's edges are medians over 6 cells of the glass alone, which PET-MAD quenched and r²SCAN relaxed. They are from PBE0 with 1/ε∞ of exact exchange, in one snapshot of PET-MAD's zero-point and 300 K vibrations. The channel's edges are HSE06's at r²SCAN's lattice, with the valence edge raised as spin–orbit coupling raises r²SCAN's. The code is our DFT code, but for the channel's lattice and spin–orbit shift and the glass's ε∞, which are VASP's.", "check_against_measurements": {"summary": "This method failed its check, against internal photoemission from one group on 12 channels and photoemission from seven groups on silicon. Between channels, a change in the insulator's conduction edge over the channel's valence edge was 0.68 eV off (root mean square), where 0.5 was allowed and predicting no change gives 0.70. A change of insulator was 0.69 eV off for electrons, against 0.64, and 0.87 for holes, against 0.92. Without silica, both were about twice as far off as predicting no change. Against internal photoemission, the conduction edges of insulators other than silica lay 0.5 eV too low on silicon, on average, and 0.5 eV too high on germanium. Barriers for holes were 0.7 eV too high on average, and Al₂O₃'s and HfO₂'s on silicon 0.9 to 2.3 eV too high. Nine of the alloy channels weren't compared, SiGe among them. The channel's gap, which the barrier for electrons subtracts, is unchecked, as are the density, the permittivity and the bonds.", "properties": {}}, "caveats": ["The potential feels no long-range field, and it sets where the ions near the interface end up, and so the interface's dipole. Melting eight pairs again in r²SCAN moved their mean barriers by up to 0.7 eV, and the standard errors leave that out.", "A stack has a gap if r²SCAN gives it over 0.3 eV at its one k-point. The others are averaged in, and the mean is unsound if they are the majority.", "By our own rule, a cell is partly crystallised if its cations' strongest Bragg peak is over half a perfect crystal's. Glassy ones have 0.15 to 0.4 of it, and some lie between.", "The hybrid's gaps of these glasses can miss those of real films by about 2 eV either way. Silica's is 9.9 eV against a measured 8.9 (Afanas'ev and Stesmans, 2000)."], "against_photoemission": "This very pair wasn't compared. In the check's TiO₂ on Si, the barrier for holes is 1.13 eV above one group's measured value. This design may miss by another amount.", "this_stack": {"electron_barrier_ev": 0.084, "hole_barrier_ev": 3.718, "r2scan_gap_at_one_k_point_ev": 0.207}, "mean_of_all_stacks": {"electron_barrier_ev": 0.299, "hole_barrier_ev": 3.501, "percent_with_a_gap": 60.0}, "partly_crystallised": false, "strongest_bragg_peak_of_the_cations": 0.224, "mean_atom_of_the_channel_faces": {"bonds_to_insulator_anions": 2.0, "bonds_to_insulator_cations": 0.0, "bonds_along_the_face": 0.0, "share_with_under_four_bonds": 0.0}, "largest_force_left_ev_angstrom": 0.065, "quench_ps": 13.8, "structure_from_learned_potential": {"lattice_angstrom": [[10.88, 0.0, 0.0], [0.0, 10.88, 0.0], [0.0, 0.0, 30.212]], "sites_fractional": [["Si", 0.0043, 0.0095, 0.4485], ["Si", 0.2238, 0.2293, 0.4471], ["Si", 0.972, 0.4829, 0.4572], ["Si", 0.2628, 0.7748, 0.4495], ["Si", 0.4797, 0.9758, 0.4501], ["Si", 0.7666, 0.2712, 0.4488], ["Si", 0.5189, 0.5426, 0.4545], ["Si", 0.733, 0.742, 0.4472], ["Si", 0.1197, 0.3831, 0.4083], ["Si", 0.3755, 0.1245, 0.406], ["Si", 0.1198, 0.8743, 0.404], ["Si", 0.3719, 0.63, 0.4061], ["Si", 0.6188, 0.3842, 0.4092], ["Si", 0.8686, 0.1258, 0.4043], ["Si", 0.6204, 0.8762, 0.4027], ["Si", 0.8744, 0.6239, 0.4069], ["Si", 0.0005, 0.2517, 0.361], ["Si", 0.2491, 0.0007, 0.3601], ["Si", 0.9978, 0.7465, 0.3606], ["Si", 0.2494, 0.5003, 0.3619], ["Si", 0.5004, 0.2534, 0.3623], ["Si", 0.7481, 0.9998, 0.3596], ["Si", 0.4973, 0.7489, 0.3591], ["Si", 0.7482, 0.4999, 0.3613], ["Si", 0.125, 0.125, 0.3151], ["Si", 0.375, 0.375, 0.3151], ["Si", 0.125, 0.625, 0.3151], ["Si", 0.375, 0.875, 0.3151], ["Si", 0.625, 0.125, 0.3151], ["Si", 0.875, 0.375, 0.3151], ["Si", 0.625, 0.625, 0.3151], ["Si", 0.875, 0.875, 0.3151], ["Si", 0.0, 0.0, 0.2701], ["Si", 0.25, 0.25, 0.2701], ["Si", 0.0, 0.5, 0.2701], ["Si", 0.25, 0.75, 0.2701], ["Si", 0.5, 0.0, 0.2701], ["Si", 0.75, 0.25, 0.2701], ["Si", 0.5, 0.5, 0.2701], ["Si", 0.75, 0.75, 0.2701], ["Si", 0.125, 0.375, 0.2251], ["Si", 0.375, 0.125, 0.2251], ["Si", 0.125, 0.875, 0.2251], ["Si", 0.375, 0.625, 0.2251], ["Si", 0.625, 0.375, 0.2251], ["Si", 0.875, 0.125, 0.2251], ["Si", 0.625, 0.875, 0.2251], ["Si", 0.875, 0.625, 0.2251], ["Si", 0.0, 0.25, 0.1801], ["Si", 0.25, 0.0, 0.1801], ["Si", 0.0, 0.75, 0.1801], ["Si", 0.25, 0.5, 0.1801], ["Si", 0.5, 0.25, 0.1801], ["Si", 0.75, 0.0, 0.1801], ["Si", 0.5, 0.75, 0.1801], ["Si", 0.75, 0.5, 0.1801], ["Si", 0.125, 0.125, 0.135], ["Si", 0.375, 0.375, 0.135], ["Si", 0.125, 0.625, 0.135], ["Si", 0.375, 0.875, 0.135], ["Si", 0.625, 0.125, 0.135], ["Si", 0.875, 0.375, 0.135], ["Si", 0.625, 0.625, 0.135], ["Si", 0.875, 0.875, 0.135], ["Si", 0.0022, 0.0012, 0.0879], ["Si", 0.2514, 0.2483, 0.092], ["Si", 0.9968, 0.5002, 0.0879], ["Si", 0.2496, 0.7504, 0.0868], ["Si", 0.5032, 0.9968, 0.0899], ["Si", 0.7508, 0.2501, 0.0872], ["Si", 0.4947, 0.5044, 0.0895], ["Si", 0.7535, 0.7431, 0.0889], ["Si", 0.1191, 0.3618, 0.0474], ["Si", 0.3831, 0.131, 0.0476], ["Si", 0.1357, 0.8849, 0.0401], ["Si", 0.3676, 0.6194, 0.0398], ["Si", 0.6227, 0.3835, 0.045], ["Si", 0.8733, 0.1206, 0.0401], ["Si", 0.6218, 0.8638, 0.0456], ["Si", 0.8751, 0.6216, 0.0385], ["Si", 0.0313, 0.2166, 0.9967], ["Si", 0.2616, 0.0338, 0.995], ["Si", 0.9786, 0.7842, 0.9989], ["Si", 0.2511, 0.4638, 0.0], ["Si", 0.4774, 0.2792, 0.0016], ["Si", 0.7574, 0.9714, 0.9995], ["Si", 0.5179, 0.7254, 0.9965], ["Si", 0.7209, 0.5133, 0.993], ["O", 0.3728, 0.8736, 0.4595], ["O", 0.1065, 0.6336, 0.6181], ["O", 0.2148, 0.4244, 0.8751], ["O", 0.2793, 0.5886, 0.6841], ["O", 0.3666, 0.8251, 0.6957], ["O", 0.5922, 0.1721, 0.8746], ["Ti", 0.4942, 0.8928, 0.7254], ["Ti", 0.013, 0.6458, 0.8009], ["O", 0.0746, 0.1119, 0.6527], ["O", 0.3307, 0.0474, 0.6436], ["O", 0.0477, 0.2929, 0.8481], ["O", 0.0819, 0.9329, 0.7937], ["Ti", 0.7099, 0.6353, 0.6118], ["Ti", 0.4105, 0.7928, 0.8927], ["O", 0.5503, 0.049, 0.596], ["O", 0.8752, 0.3693, 0.4614], ["O", 0.7845, 0.0283, 0.5634], ["Ti", 0.5677, 0.3675, 0.6712], ["O", 0.0748, 0.4923, 0.7866], ["O", 0.4786, 0.2567, 0.542], ["O", 0.4521, 0.5263, 0.5023], ["O", 0.1669, 0.4883, 0.9563], ["O", 0.4801, 0.411, 0.7171], ["O", 0.4664, 0.7874, 0.9512], ["O", 0.2977, 0.6499, 0.9052], ["O", 0.0157, 0.7486, 0.5564], ["O", 0.9078, 0.3084, 0.7193], ["O", 0.7377, 0.3513, 0.8464], ["O", 0.8654, 0.5777, 0.8189], ["O", 0.4651, 0.2428, 0.7824], ["Ti", 0.0047, 0.5649, 0.5682], ["Ti", 0.4711, 0.4251, 0.7796], ["Ti", 0.3292, 0.1386, 0.7628], ["Ti", 0.7606, 0.4644, 0.7991], ["O", 0.1951, 0.2671, 0.7646], ["Hf", 0.8638, 0.8677, 0.5452], ["O", 0.8012, 0.8161, 0.4863], ["O", 0.8681, 0.8785, 0.9839], ["Hf", 0.7767, 0.1751, 0.7292], ["O", 0.7416, 0.7466, 0.5708], ["O", 0.8272, 0.8936, 0.71], ["Ti", 0.8376, 0.1649, 0.6032], ["O", 0.0567, 0.4876, 0.6889], ["Hf", 0.3828, 0.5087, 0.8722], ["O", 0.2225, 0.9581, 0.5368], ["O", 0.0747, 0.6976, 0.8509], ["Ti", 0.7622, 0.917, 0.6576], ["O", 0.9829, 0.5006, 0.8996], ["Hf", 0.5274, 0.0528, 0.9237], ["O", 0.1827, 0.3156, 0.6614], ["O", 0.7154, 0.2489, 0.5857], ["Ti", 0.3041, 0.6951, 0.7294], ["Ti", 0.1773, 0.4963, 0.651], ["O", 0.9235, 0.7593, 0.7625], ["Ti", 0.9929, 0.9165, 0.7445], ["O", 0.9923, 0.2747, 0.9494], ["Ti", 0.5284, 0.6995, 0.7909], ["O", 0.5394, 0.0188, 0.4957], ["O", 0.3356, 0.7189, 0.567], ["Ti", 0.7982, 0.7074, 0.7188], ["O", 0.5613, 0.5834, 0.591], ["O", 0.1562, 0.8726, 0.6164], ["O", 0.4743, 0.6761, 0.851], ["O", 0.9987, 0.5262, 0.508], ["Hf", 0.8788, 0.4615, 0.6767], ["O", 0.2689, 0.8562, 0.8646], ["O", 0.2418, 0.2498, 0.4998], ["Ti", 0.624, 0.2237, 0.8148], ["Ti", 0.1902, 0.9913, 0.6627], ["O", 0.6276, 0.2183, 0.6888], ["Hf", 0.6181, 0.128, 0.5409], ["O", 0.358, 0.3624, 0.9876], ["O", 0.7004, 0.7367, 0.6618], ["O", 0.303, 0.0394, 0.8059], ["O", 0.1976, 0.7345, 0.4953], ["O", 0.6132, 0.544, 0.7943], ["Ti", 0.2384, 0.8768, 0.8085], ["O", 0.9489, 0.0859, 0.7374], ["O", 0.6315, 0.64, 0.4641], ["Ti", 0.368, 0.293, 0.5806], ["O", 0.4906, 0.4687, 0.9207], ["Ti", 0.1588, 0.376, 0.8135], ["O", 0.1144, 0.1181, 0.4568], ["O", 0.994, 0.1709, 0.5676], ["O", 0.7968, 0.0865, 0.6586], ["O", 0.143, 0.1213, 0.9827], ["O", 0.8003, 0.5423, 0.7339], ["Ti", 0.0275, 0.7773, 0.6412], ["Hf", 0.5025, 0.0955, 0.6538], ["O", 0.6279, 0.6292, 0.9828], ["O", 0.7367, 0.4329, 0.9478], ["O", 0.332, 0.4582, 0.5873], ["O", 0.715, 0.2078, 0.492], ["O", 0.9228, 0.3022, 0.6352], ["Hf", 0.1347, 0.1129, 0.5285], ["O", 0.6968, 0.1012, 0.784], ["Hf", 0.6201, 0.3539, 0.9044], ["O", 0.8981, 0.8715, 0.6196], ["O", 0.9859, 0.9834, 0.5021], ["O", 0.359, 0.026, 0.9534], ["O", 0.0808, 0.8618, 0.6945], ["O", 0.2037, 0.072, 0.7211], ["Ti", 0.0623, 0.3635, 0.9039], ["O", 0.1862, 0.7263, 0.7704], ["O", 0.6759, 0.0102, 0.9565], ["O", 0.7013, 0.3236, 0.7655], ["Ti", 0.1951, 0.8029, 0.5531], ["O", 0.5391, 0.2346, 0.9538], ["O", 0.6952, 0.4698, 0.6556], ["Ti", 0.4222, 0.5789, 0.5596], ["O", 0.867, 0.5453, 0.6009], ["O", 0.6289, 0.7802, 0.7506], ["Hf", 0.114, 0.6288, 0.9118], ["O", 0.5136, 0.3876, 0.8432], ["O", 0.0429, 0.7421, 0.9531], ["Hf", 0.08, 0.2166, 0.7121], ["O", 0.915, 0.6678, 0.676], ["O", 0.0923, 0.4258, 0.5898], ["O", 0.3235, 0.4573, 0.804], ["O", 0.2251, 0.1986, 0.5808], ["O", 0.4453, 0.0533, 0.7267], ["O", 0.4309, 0.6073, 0.7553], ["O", 0.4069, 0.8293, 0.7795], ["Ti", 0.0821, 0.2672, 0.612], ["O", 0.5959, 0.944, 0.6778], ["O", 0.4584, 0.2809, 0.6338], ["O", 0.5047, 0.9241, 0.8784]]}, "structure_after_r2scan": {"lattice_angstrom": [[10.88, 0.0, 0.0], [0.0, 10.88, 0.0], [0.0, 0.0, 30.212]], "sites_fractional": [["Si", 0.0091, 0.0113, 0.448], ["Si", 0.2268, 0.2311, 0.4466], ["Si", 0.9729, 0.4825, 0.457], ["Si", 0.2665, 0.7759, 0.4486], ["Si", 0.4804, 0.9762, 0.4502], ["Si", 0.7693, 0.2723, 0.4499], ["Si", 0.5226, 0.5431, 0.4547], ["Si", 0.734, 0.7414, 0.4475], ["Si", 0.1208, 0.3839, 0.4087], ["Si", 0.3772, 0.1253, 0.4064], ["Si", 0.1216, 0.8743, 0.404], ["Si", 0.3746, 0.6291, 0.4067], ["Si", 0.6209, 0.3839, 0.4103], ["Si", 0.8692, 0.1264, 0.4053], ["Si", 0.6221, 0.8771, 0.4038], ["Si", 0.8754, 0.6242, 0.4077], ["Si", 0.001, 0.2516, 0.3611], ["Si", 0.2503, 0.0018, 0.36], ["Si", 0.9983, 0.7466, 0.3605], ["Si", 0.2504, 0.501, 0.3617], ["Si", 0.502, 0.2541, 0.3622], ["Si", 0.7489, 0.0003, 0.3598], ["Si", 0.4989, 0.75, 0.3594], ["Si", 0.7489, 0.5, 0.3615], ["Si", 0.125, 0.125, 0.3151], ["Si", 0.375, 0.375, 0.3151], ["Si", 0.125, 0.625, 0.3151], ["Si", 0.375, 0.875, 0.3151], ["Si", 0.625, 0.125, 0.3151], ["Si", 0.875, 0.375, 0.3151], ["Si", 0.625, 0.625, 0.3151], ["Si", 0.875, 0.875, 0.3151], ["Si", 0.0, 0.0, 0.2701], ["Si", 0.25, 0.25, 0.2701], ["Si", 0.0, 0.5, 0.2701], ["Si", 0.25, 0.75, 0.2701], ["Si", 0.5, 0.0, 0.2701], ["Si", 0.75, 0.25, 0.2701], ["Si", 0.5, 0.5, 0.2701], ["Si", 0.75, 0.75, 0.2701], ["Si", 0.125, 0.375, 0.2251], ["Si", 0.375, 0.125, 0.2251], ["Si", 0.125, 0.875, 0.2251], ["Si", 0.375, 0.625, 0.2251], ["Si", 0.625, 0.375, 0.2251], ["Si", 0.875, 0.125, 0.2251], ["Si", 0.625, 0.875, 0.2251], ["Si", 0.875, 0.625, 0.2251], ["Si", 0.0, 0.25, 0.1801], ["Si", 0.25, 0.0, 0.1801], ["Si", 0.0, 0.75, 0.1801], ["Si", 0.25, 0.5, 0.1801], ["Si", 0.5, 0.25, 0.1801], ["Si", 0.75, 0.0, 0.1801], ["Si", 0.5, 0.75, 0.1801], ["Si", 0.75, 0.5, 0.1801], ["Si", 0.125, 0.125, 0.135], ["Si", 0.375, 0.375, 0.135], ["Si", 0.125, 0.625, 0.135], ["Si", 0.375, 0.875, 0.135], ["Si", 0.625, 0.125, 0.135], ["Si", 0.875, 0.375, 0.135], ["Si", 0.625, 0.625, 0.135], ["Si", 0.875, 0.875, 0.135], ["Si", 0.0038, 0.0009, 0.088], ["Si", 0.2525, 0.2476, 0.0923], ["Si", 0.9979, 0.4994, 0.0885], ["Si", 0.2502, 0.7499, 0.0874], ["Si", 0.5045, 0.9957, 0.0907], ["Si", 0.7525, 0.2489, 0.0878], ["Si", 0.496, 0.5029, 0.09], ["Si", 0.7545, 0.742, 0.0893], ["Si", 0.1204, 0.3624, 0.0479], ["Si", 0.3859, 0.1296, 0.0485], ["Si", 0.138, 0.8844, 0.0406], ["Si", 0.3686, 0.6187, 0.0409], ["Si", 0.625, 0.3816, 0.0459], ["Si", 0.8755, 0.1214, 0.0402], ["Si", 0.623, 0.8639, 0.0464], ["Si", 0.8779, 0.621, 0.0391], ["Si", 0.0356, 0.2167, 0.9979], ["Si", 0.2639, 0.0329, 0.9969], ["Si", 0.9814, 0.7834, 0.0007], ["Si", 0.2548, 0.4629, 0.0016], ["Si", 0.4791, 0.2786, 0.0033], ["Si", 0.7607, 0.9697, 0.0014], ["Si", 0.5207, 0.7226, 0.9989], ["Si", 0.7233, 0.513, 0.9955], ["O", 0.3751, 0.8733, 0.4616], ["O", 0.1189, 0.6325, 0.618], ["O", 0.2257, 0.4121, 0.8765], ["O", 0.2952, 0.5773, 0.6855], ["O", 0.3909, 0.8141, 0.6984], ["O", 0.6014, 0.1703, 0.8759], ["Ti", 0.5124, 0.8892, 0.7285], ["Ti", 0.027, 0.6449, 0.8011], ["O", 0.0828, 0.1131, 0.6529], ["O", 0.3438, 0.0428, 0.6447], ["O", 0.0516, 0.2951, 0.8477], ["O", 0.0983, 0.9295, 0.7927], ["Ti", 0.7181, 0.6358, 0.6115], ["Ti", 0.4203, 0.7907, 0.8946], ["O", 0.5654, 0.0432, 0.598], ["O", 0.876, 0.3703, 0.4653], ["O", 0.7919, 0.0286, 0.5629], ["Ti", 0.5782, 0.3648, 0.6729], ["O", 0.0901, 0.4919, 0.7875], ["O", 0.4846, 0.2538, 0.5452], ["O", 0.4568, 0.5236, 0.5034], ["O", 0.1744, 0.4906, 0.9567], ["O", 0.4975, 0.4079, 0.7205], ["O", 0.4683, 0.7831, 0.9531], ["O", 0.3025, 0.6484, 0.9042], ["O", 0.0249, 0.7508, 0.559], ["O", 0.9202, 0.3071, 0.7178], ["O", 0.7472, 0.3494, 0.8487], ["O", 0.8801, 0.5745, 0.8195], ["O", 0.4795, 0.2397, 0.7848], ["Ti", 0.0129, 0.5652, 0.5679], ["Ti", 0.4833, 0.423, 0.7831], ["Ti", 0.3422, 0.1377, 0.7628], ["Ti", 0.775, 0.4602, 0.8015], ["O", 0.2063, 0.2648, 0.7655], ["Hf", 0.8725, 0.8692, 0.5439], ["O", 0.8036, 0.8144, 0.4874], ["O", 0.8702, 0.8763, 0.985], ["Hf", 0.7899, 0.1737, 0.73], ["O", 0.7506, 0.7486, 0.572], ["O", 0.8398, 0.8951, 0.7111], ["Ti", 0.8433, 0.1639, 0.6024], ["O", 0.0672, 0.4902, 0.6879], ["Hf", 0.3896, 0.5058, 0.8744], ["O", 0.2334, 0.9605, 0.5375], ["O", 0.0832, 0.6964, 0.8515], ["Ti", 0.7743, 0.9163, 0.6585], ["O", 0.992, 0.5003, 0.9005], ["Hf", 0.5307, 0.053, 0.9258], ["O", 0.1902, 0.3152, 0.6611], ["O", 0.7191, 0.2474, 0.5874], ["Ti", 0.3215, 0.6855, 0.7297], ["Ti", 0.189, 0.4947, 0.6503], ["O", 0.9385, 0.7594, 0.7629], ["Ti", 0.0068, 0.9166, 0.7442], ["O", 0.9982, 0.2743, 0.9499], ["Ti", 0.5446, 0.6989, 0.7946], ["O", 0.5398, 0.0185, 0.4966], ["O", 0.3435, 0.7171, 0.567], ["Ti", 0.814, 0.7065, 0.7195], ["O", 0.5684, 0.5831, 0.5923], ["O", 0.1675, 0.8732, 0.6165], ["O", 0.4895, 0.6726, 0.854], ["O", 0.003, 0.53, 0.5082], ["Hf", 0.8894, 0.4606, 0.6759], ["O", 0.2785, 0.8542, 0.8642], ["O", 0.2475, 0.2501, 0.4997], ["Ti", 0.6385, 0.2189, 0.8165], ["Ti", 0.1985, 0.9931, 0.6616], ["O", 0.6391, 0.2162, 0.6907], ["Hf", 0.6224, 0.1247, 0.5407], ["O", 0.3595, 0.3603, 0.9887], ["O", 0.7151, 0.7343, 0.6627], ["O", 0.3163, 0.0405, 0.8063], ["O", 0.2007, 0.7358, 0.4951], ["O", 0.6284, 0.5415, 0.7966], ["Ti", 0.2557, 0.8754, 0.8082], ["O", 0.9629, 0.0866, 0.7384], ["O", 0.6332, 0.6412, 0.4666], ["Ti", 0.3751, 0.2917, 0.5837], ["O", 0.4956, 0.4653, 0.9229], ["Ti", 0.1694, 0.3721, 0.8148], ["O", 0.1179, 0.1197, 0.4574], ["O", 0.0021, 0.1699, 0.5678], ["O", 0.8079, 0.0857, 0.6588], ["O", 0.1478, 0.1225, 0.9837], ["O", 0.8148, 0.5428, 0.734], ["Ti", 0.0383, 0.7773, 0.639], ["Hf", 0.5151, 0.0916, 0.6548], ["O", 0.6302, 0.6278, 0.9843], ["O", 0.7413, 0.4328, 0.95], ["O", 0.3411, 0.4579, 0.5901], ["O", 0.7185, 0.2084, 0.4937], ["O", 0.9294, 0.3034, 0.634], ["Hf", 0.1431, 0.1131, 0.5279], ["O", 0.7091, 0.0977, 0.7846], ["Hf", 0.6267, 0.3521, 0.9069], ["O", 0.9084, 0.8744, 0.6197], ["O", 0.9936, 0.9823, 0.5023], ["O", 0.3616, 0.0219, 0.9548], ["O", 0.0934, 0.8637, 0.694], ["O", 0.2166, 0.0724, 0.7207], ["Ti", 0.069, 0.3617, 0.9046], ["O", 0.2065, 0.7245, 0.771], ["O", 0.6782, 0.01, 0.9583], ["O", 0.7207, 0.3197, 0.7675], ["Ti", 0.2051, 0.8037, 0.5513], ["O", 0.5405, 0.2335, 0.955], ["O", 0.705, 0.4668, 0.6574], ["Ti", 0.4298, 0.5774, 0.56], ["O", 0.8767, 0.547, 0.6027], ["O", 0.6449, 0.7777, 0.7532], ["Hf", 0.1194, 0.6302, 0.9136], ["O", 0.5242, 0.3886, 0.8451], ["O", 0.0478, 0.7426, 0.9546], ["Hf", 0.0928, 0.216, 0.7126], ["O", 0.9314, 0.6723, 0.6771], ["O", 0.0996, 0.4258, 0.589], ["O", 0.3338, 0.455, 0.8057], ["O", 0.232, 0.1981, 0.5815], ["O", 0.4572, 0.0495, 0.7282], ["O", 0.4446, 0.6052, 0.7598], ["O", 0.4285, 0.8311, 0.7832], ["Ti", 0.0876, 0.2675, 0.6112], ["O", 0.611, 0.9434, 0.6806], ["O", 0.465, 0.2765, 0.6372], ["O", 0.5126, 0.9222, 0.8807]]}, "definitions": "The barrier for holes is the channel's valence edge less the insulator's, and that for electrons is the insulator's conduction edge less the channel's. By our own rule, the glass's valence edge passes over one filled level for every 20 anions, which in oxides usually puts it 0.2 to 0.7 eV under the highest, and with nitrogen can put it further. Its conduction edge passes over up to as many empty levels that are spread over fewer than ten atoms.", "run_times": ["r²SCAN and HSE06 on the channel's crystal in our DFT code (8 atoms): 26 s on 16 vCPUs (Intel Xeon).", "melt, quench and vibrations of the glass with PET-MAD, 6 runs (102 atoms): 1,561 to 2,541 s each on 4 vCPUs (AMD EPYC).", "r²SCAN relaxation of the glass in our DFT code, 6 runs (102 atoms): 176 to 588 s each on 16 vCPUs (AMD EPYC).", "levels of the glass in our DFT code, once with HSE06 and twice with dielectric-dependent PBE0, 6 runs (102 atoms): 340 to 670 s each on 16 vCPUs (AMD EPYC).", "melt and quench of the insulator on the channel with PET-MAD, 10 runs (215 atoms): 969 to 2,404 s each on 16 vCPUs (AMD EPYC).", "r²SCAN relaxation of the stack in our DFT code, 10 runs (215 atoms): 167 to 380 s each on 16 vCPUs (AMD EPYC, Intel Xeon)."]}